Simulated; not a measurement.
{"formula": "Nb3VSe6", "space_group": "P6_322", "property": "surface energy and work function", "of": {"face": "(0 0 0 1)", "terminations": ["V, with 3 Se at 1.54 Å beneath it as cut", "3 Se, with 3 Nb at 1.66 Å beneath it as cut"]}, "method": {"name": "r²SCAN on a slab", "program": "dft", "known_error": "In our r²SCAN tests on four faces of Fe and Ni, work functions were 0.25 to 1.0 eV too low, and Fe's mean surface energy matched measurement; other magnets' are untested."}, "notes": ["The slab was started in the crystal's magnetic order, and no other was tried at the face.", "The surface stress is rough: in our test on one face of a metal, it went from 0.8 to 1.9 N/m with the mesh and the thickness.", "The moments are sizes, for each element's outermost atoms, however deep those lie. Each is within a sphere whose radius is about 0.4 of its atom's shortest bond, so a change in that bond at the face changes the value by that alone.", "The cut breaks 9.4 V–Se (2.55 Å) and 3.1 Nb–V (3.20 Å) bonds per nm², for the two new faces together.", "The slab's two sides differ, so its energy and stress are their means, and any pair of numbers is in the order of the terminations.", "The slab is bare and stoichiometric. A learned potential (PET-OMat) chose its cut and starting positions, from which r²SCAN relaxed it, with its middle held. A reconstruction may have been missed, and no other thickness was tried.", "The remaining notes are on the crystal's structure and ground state.", "Without a U, r²SCAN can turn an insulating sulfide or selenide with moments into a metal, as r²SCAN did GaV₄S₈ in our tests, though most such metals had no gap in HSE06 either.", "r²SCAN can give a metal moments that are too large, or that the real one lacks, and can choose the wrong order."], "caution": "The crystal's structure or ground state is in some doubt; see the notes after the results.", "structure": {"cell": {"a": 6.056, "c": 12.797}, "sites": [["Nb", "2a", 0, 0, 0], ["Nb", "4f", "1/3", "2/3", 0.5001], ["V", "2c", "1/3", "2/3", 0.25], ["Se", "12i", 0.002, 0.3327, 0.8706]], "relaxed_in": "r²SCAN", "starting_structure": "a calculated one from the Materials Project", "slab": {"atoms": 20, "thickness_A": 12.8, "surface_cell": {"a": 6.06, "b": 6.06, "gamma": 120.0}}}, "values": {"mean_surface_energy_J_per_m2": 0.89, "work_function_eV": [2.84, 5.72], "mean_tensile_surface_stress_averaged_over_directions_N_per_m": 0.1, "outer_atoms_move_out_from_slab_middle_A": [{"V": -0.16}, {"Se": 0.0}], "moment_within_spheres_of_topmost_atoms_μB": [{"V": 2.48}, {"V": 2.01}], "their_moment_within_spheres_in_the_crystal_μB": [{"V": 1.97}, {"V": 1.97}]}, "ground_state": {"method": "r²SCAN", "program": "dft", "energy_above_hull_meV_per_atom": 0, "magnetic_order": "ferromagnetic", "kind_of_order_is_decided_in_this_method": false}, "notes_on_the_results": {"notes": ["Another cut of this face gives 0.77 J/m².", "The remaining notes are on the crystal's structure and ground state.", "The magnetic order is undecided, since the lowest states are too close to rank with confidence."]}, "run_times": {"this_property": ["The learned potential PET-OMat, first guess at the structure, which DFT may not use (20 atoms): 15 s on 4 vCPUs (AMD EPYC).", "The learned potential PET-OMat, screening and relaxations of candidate slabs, 3 runs (at most 96 atoms): from 33 s (1 face) to 2.0 min (9 faces) on 16 vCPUs, summing to 3.5 min.", "r²SCAN relaxation in a fixed cell, 7 runs (spin-polarised, cell with vacuum): from 74 s (20 atoms, 36 k-points, 4 steps) to 14 min (60 atoms, 18 k-points, 8 steps) on 16 vCPUs (Intel Xeon), summing to 47 min.", "r²SCAN single point, 11 runs (spin-polarised): from 53 s (20 atoms, 81 k-points, cell with vacuum) to 9.8 min (60 atoms, 36 k-points, cell with vacuum) on 16 vCPUs (Intel Xeon), summing to 55 min.", "Together these used 28 vCPU-hours.", "These runs were for 7 cuts of its faces together."]}}